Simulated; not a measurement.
{"formula": "LaPt4In6", "space_group": "I-42m", "property": "electric field gradients and quadrupole couplings", "method": {"name": "r²SCAN", "program": "dft", "known_error": "These runs use's own PAW data, which differ from the ground state's."}, "notes": ["The gradients are for atoms at rest. Vzz is the tensor's principal value of largest size. A coupling is the size of eQVzz/h, for the isotope's tabulated quadrupole moment Q (Stone, IAEA, INDC(NDS)-0833, 2021). A site's number counts its element's sites in the structure's order.", "Spin–orbit coupling is left out, which can move the gradients at and beside Pt and In. In our tests it moved some heavy elements' by next to nothing, and Bi's in Bi₂Se₃ by over half.", "At La, In1 and In2, a coarser mesh of k-points may change the gradient by up to a quarter, or by 0.04 × 10²¹ V/m² where it is small.", "We haven't compared a gradient at Pt with measurement, so the known error doesn't cover it."], "caution": "Some of these results are doubtful; see the notes after them.", "values": {"sites": {"La": {"Vzz_1e21_V_per_m2": 15.2, "asymmetry": 0.0, "isotope": "139La", "quadrupole_coupling_size_MHz": 75.8, "highest_NQR_line_MHz": 16.2}, "Pt": {"Vzz_1e21_V_per_m2": 9.05, "asymmetry": 0.95, "Vzz_axis": "at 89° to its shortest bond (to In)"}, "In1": {"Vzz_1e21_V_per_m2": 25.0, "asymmetry": 0.9, "isotope": "115In", "quadrupole_coupling_size_MHz": 467, "highest_NQR_line_MHz": 72.4}, "In2": {"Vzz_1e21_V_per_m2": -23.2, "asymmetry": 0.2, "isotope": "115In", "quadrupole_coupling_size_MHz": 433, "highest_NQR_line_MHz": 71.9}}}, "structure": {"cell": {"a": 7.049, "c": 9.95}, "sites": [["La", "2a", 0, 0, 0], ["Pt", "8i", 0.1831, 0.1831, 0.4247], ["In", "4c", 0, 0.5, 0], ["In", "8i", 0.1701, 0.1701, 0.703]], "relaxed_in": "r²SCAN", "starting_structure": "a calculated one from the Alexandria database"}, "ground_state": {"method": "r²SCAN", "program": "dft", "energy_above_hull_meV_per_atom": 9, "magnetic_order": "none"}, "notes_on_the_results": {"notes": ["By Löwdin's projections in the DFT code, Pt's d orbitals hold 9.06 electrons, and dxy + dx²−y² − (dxz + dyz)/2 − dz² is −0.03, with z along the axis of Vzz. These counts move charge from anions to cations, so they compare only between sites with like neighbours, and to about 0.03 electron. A positive imbalance makes Vzz more positive, but uneven p orbitals, which aren't counted, often outweigh it.", "The gradient at Pt is what is left of large parts that cancel.", "Where the asymmetry is near 1, Vzz's sign and axis say little."]}, "run_times": {"this_property": ["r²SCAN single point with electric field gradients (11 atoms, 9×9×9 k-mesh): 55 s on 4 vCPUs (Intel Xeon).", "r²SCAN single point with electric field gradients on a coarser k-mesh as a check (11 atoms, 7×7×7 k-mesh): 75 s on 4 vCPUs (Intel Xeon).", "r²SCAN single point (11 atoms, 7×7×7 k-mesh): 55 s on 4 vCPUs (AMD EPYC).", "Together these used 12 vCPU-minutes."]}}